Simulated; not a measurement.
{"series": "H that leaves one passivated site, to end in a nearby bond (at H107, a dangling bond on Ge, backed by three Ge) in a stack of HfO₂ on Ge(001), by the charge", "what_changes": "the charge", "about": "These values are gathered from the members' own records, and the series may have further members that aren't given here. A pair of members is compared in the methods that have both. The methods disagree on it if two put it in opposite orders, each by more than any stated margin, and it's otherwise too close to tell if one is within that margin. Signs are counted likewise. A percentage is null where the mean size is within the margin. Agreement between methods doesn't show that they're right.", "quantities": [{"quantity": "the barrier from the start, in eV", "methods_and_checks": [{"for": ["no added charge"], "about": "Plane-wave PAW DFT, with waves that fade out about a cutoff of 510 eV and end at 561, the one k-point (¼, ¼, ¼) and 0.01 eV of Gaussian smearing. A learned potential proposed each route, and r²SCAN and HSE06 each relaxed its ends and its elastic band, unless a member's note says otherwise. The other hybrids are single points on HSE06's path, and the other functionals on r²SCAN's. Each member has its own lowest route, so the partner atoms can differ, as well as what the series changes. A route has a start and an end. Each is this route's own local minimum, with the reactants or the products side by side, and their lowest form can lie well under it. Against 10 measured activation energies of H₂'s reaction with dangling bonds and of the H's loss, with zero-point terms, HSE06 was 0.35 eV off on average (16% of their size). That missed our marks, but beat predicting no change between like cases. The others' mean misses were: HISS 0.36 eV (17%), r²SCAN 0.39 eV (18%). At the Si and Ge of a channel, its barriers counted from H₂ in the gas were on average 0.33 eV too low (21%), and its energies to free an H atom 0.48 eV too high (18%). Some of the measured barriers count from H₂ dissolved in the oxide, which could move that first error by 0.1 eV (6%) either way. Those are all in Si, SiGe, SiC or SiO₂, and no other material's, passivant's or step's energy was checked."}, {"for": ["+1"], "about": "Plane-wave PAW DFT, with waves that fade out about a cutoff of 510 eV and end at 561, the one k-point (¼, ¼, ¼) and 0.01 eV of Gaussian smearing. A learned potential proposed each route, and r²SCAN and HSE06 each relaxed its ends and its elastic band, unless a member's note says otherwise. The other hybrids are single points on HSE06's path, and the other functionals on r²SCAN's. Each member has its own lowest route, so the partner atoms can differ, as well as what the series changes. A route has a start and an end. Each is this route's own local minimum, with the reactants or the products side by side, and their lowest form can lie well under it. Against 10 measured activation energies of H₂'s reaction with dangling bonds and of the H's loss, with zero-point terms, HSE06 was 0.35 eV off on average (16% of their size). That missed our marks, but beat predicting no change between like cases. The others' mean misses were: HISS 0.36 eV (17%), r²SCAN 0.39 eV (18%). At the Si and Ge of a channel, its barriers counted from H₂ in the gas were on average 0.33 eV too low (21%), and its energies to free an H atom 0.48 eV too high (18%). Some of the measured barriers count from H₂ dissolved in the oxide, which could move that first error by 0.1 eV (6%) either way. Those are all in Si, SiGe, SiC or SiO₂, and no other material's, passivant's or step's energy was checked. For HfO₂ on Ge(001), the HSE06 barrier for holes from Ge into amorphous HfO₂, as a mean over its interfaces, is 0.86 eV (32%) under the median of 6 laboratories' measurements, which span 0.6 eV. For HfO₂ on Ge(001), the HSE06 barrier for electrons from Ge into amorphous HfO₂, as a mean over its interfaces, is 1.05 eV (53%) over the median of 3 laboratories' measurements. "}], "members": [{"member": "no added charge", "note": "It breaks Ge2–Ge10 and Ge5–H216. It forms Ge2–H216 and Ge10–H216.", "HSE06": 1.85, "HISS": 2.12, "r²SCAN": 1.77, "RPBE": 1.5}, {"member": "+1", "note": "It breaks Ge2–Ge10 and Ge5–H216. It forms Ge2–H216 and Ge10–H216. In r²SCAN the program warned that an end may lie above its minimum, which would make the barrier from it too low. In r²SCAN the path dips at least 0.08 eV under its end on that side of the top, so the barrier from that dip is higher. The hybrids' values are single points on r²SCAN's path. In HSE06, HISS and r²SCAN throughout the step a carrier stays in the stack's own bands, or on atoms further from the site, so the reacting atoms have another charge than the cell's, and the energies have no correction.", "HSE06": 1.67, "HISS": 1.91, "r²SCAN": 1.64}], "agreement": {"margin": 0.05, "all methods": {"on_each_member's_sign": {"agree": 2, "disagree": 0}, "on_each_pair's_order": {"agree": 1, "disagree": 0}}, "HISS against HSE06": {"on_each_member's_sign": {"agree": 2, "disagree": 0}, "on_each_pair's_order": {"agree": 1, "disagree": 0}, "mean_difference": 0.255, "mean_absolute_difference_as_percent_of_the_mean_size": 14.5, "mean_absolute_difference_in_changes_between_members_as_percent_of_their_mean_size": 16.7}, "r²SCAN against HSE06": {"on_each_member's_sign": {"agree": 2, "disagree": 0}, "on_each_pair's_order": {"agree": 1, "disagree": 0}, "mean_difference": -0.055, "mean_absolute_difference_as_percent_of_the_mean_size": 3.1, "mean_absolute_difference_in_changes_between_members_as_percent_of_their_mean_size": 27.8}}}, {"quantity": "the reverse barrier, in eV", "methods_and_checks": [{"for": ["no added charge"], "about": "Plane-wave PAW DFT, with waves that fade out about a cutoff of 510 eV and end at 561, the one k-point (¼, ¼, ¼) and 0.01 eV of Gaussian smearing. A learned potential proposed each route, and r²SCAN and HSE06 each relaxed its ends and its elastic band, unless a member's note says otherwise. The other hybrids are single points on HSE06's path, and the other functionals on r²SCAN's. Each member has its own lowest route, so the partner atoms can differ, as well as what the series changes. A route has a start and an end. Each is this route's own local minimum, with the reactants or the products side by side, and their lowest form can lie well under it. Against 10 measured activation energies of H₂'s reaction with dangling bonds and of the H's loss, with zero-point terms, HSE06 was 0.35 eV off on average (16% of their size). That missed our marks, but beat predicting no change between like cases. The others' mean misses were: HISS 0.36 eV (17%), r²SCAN 0.39 eV (18%). At the Si and Ge of a channel, its barriers counted from H₂ in the gas were on average 0.33 eV too low (21%), and its energies to free an H atom 0.48 eV too high (18%). Some of the measured barriers count from H₂ dissolved in the oxide, which could move that first error by 0.1 eV (6%) either way. Those are all in Si, SiGe, SiC or SiO₂, and no other material's, passivant's or step's energy was checked."}, {"for": ["+1"], "about": "Plane-wave PAW DFT, with waves that fade out about a cutoff of 510 eV and end at 561, the one k-point (¼, ¼, ¼) and 0.01 eV of Gaussian smearing. A learned potential proposed each route, and r²SCAN and HSE06 each relaxed its ends and its elastic band, unless a member's note says otherwise. The other hybrids are single points on HSE06's path, and the other functionals on r²SCAN's. Each member has its own lowest route, so the partner atoms can differ, as well as what the series changes. A route has a start and an end. Each is this route's own local minimum, with the reactants or the products side by side, and their lowest form can lie well under it. Against 10 measured activation energies of H₂'s reaction with dangling bonds and of the H's loss, with zero-point terms, HSE06 was 0.35 eV off on average (16% of their size). That missed our marks, but beat predicting no change between like cases. The others' mean misses were: HISS 0.36 eV (17%), r²SCAN 0.39 eV (18%). At the Si and Ge of a channel, its barriers counted from H₂ in the gas were on average 0.33 eV too low (21%), and its energies to free an H atom 0.48 eV too high (18%). Some of the measured barriers count from H₂ dissolved in the oxide, which could move that first error by 0.1 eV (6%) either way. Those are all in Si, SiGe, SiC or SiO₂, and no other material's, passivant's or step's energy was checked. For HfO₂ on Ge(001), the HSE06 barrier for holes from Ge into amorphous HfO₂, as a mean over its interfaces, is 0.86 eV (32%) under the median of 6 laboratories' measurements, which span 0.6 eV. For HfO₂ on Ge(001), the HSE06 barrier for electrons from Ge into amorphous HfO₂, as a mean over its interfaces, is 1.05 eV (53%) over the median of 3 laboratories' measurements. "}], "members": [{"member": "no added charge", "note": "It breaks Ge2–Ge10 and Ge5–H216. It forms Ge2–H216 and Ge10–H216.", "HSE06": 0.51, "HISS": 0.6, "r²SCAN": 0.51, "RPBE": 0.41}, {"member": "+1", "note": "It breaks Ge2–Ge10 and Ge5–H216. It forms Ge2–H216 and Ge10–H216. In r²SCAN the program warned that an end may lie above its minimum, which would make the barrier from it too low. In r²SCAN the path dips at least 0.08 eV under its end on that side of the top, so the barrier from that dip is higher. The hybrids' values are single points on r²SCAN's path. In HSE06, HISS and r²SCAN throughout the step a carrier stays in the stack's own bands, or on atoms further from the site, so the reacting atoms have another charge than the cell's, and the energies have no correction.", "HSE06": 0.34, "HISS": 0.39, "r²SCAN": 0.38}], "agreement": {"margin": 0.05, "all methods": {"on_each_member's_sign": {"agree": 2, "disagree": 0}, "on_each_pair's_order": {"agree": 1, "disagree": 0}}, "HISS against HSE06": {"on_each_member's_sign": {"agree": 2, "disagree": 0}, "on_each_pair's_order": {"agree": 1, "disagree": 0}, "mean_difference": 0.07, "mean_absolute_difference_as_percent_of_the_mean_size": 16.5, "mean_absolute_difference_in_changes_between_members_as_percent_of_their_mean_size": 23.5}, "r²SCAN against HSE06": {"on_each_member's_sign": {"agree": 2, "disagree": 0}, "on_each_pair's_order": {"agree": 1, "disagree": 0}, "mean_difference": 0.02, "mean_absolute_difference_as_percent_of_the_mean_size": 4.7, "mean_absolute_difference_in_changes_between_members_as_percent_of_their_mean_size": 23.5}}}, {"quantity": "the reaction energy, in eV", "methods_and_checks": [{"for": ["no added charge"], "about": "Plane-wave PAW DFT, with waves that fade out about a cutoff of 510 eV and end at 561, the one k-point (¼, ¼, ¼) and 0.01 eV of Gaussian smearing. A learned potential proposed each route, and r²SCAN and HSE06 each relaxed its ends and its elastic band, unless a member's note says otherwise. The other hybrids are single points on HSE06's path, and the other functionals on r²SCAN's. Each member has its own lowest route, so the partner atoms can differ, as well as what the series changes. A route has a start and an end. Each is this route's own local minimum, with the reactants or the products side by side, and their lowest form can lie well under it. Against 10 measured activation energies of H₂'s reaction with dangling bonds and of the H's loss, with zero-point terms, HSE06 was 0.35 eV off on average (16% of their size). That missed our marks, but beat predicting no change between like cases. The others' mean misses were: HISS 0.36 eV (17%), r²SCAN 0.39 eV (18%). At the Si and Ge of a channel, its barriers counted from H₂ in the gas were on average 0.33 eV too low (21%), and its energies to free an H atom 0.48 eV too high (18%). Some of the measured barriers count from H₂ dissolved in the oxide, which could move that first error by 0.1 eV (6%) either way. Those are all in Si, SiGe, SiC or SiO₂, and no other material's, passivant's or step's energy was checked."}, {"for": ["+1"], "about": "Plane-wave PAW DFT, with waves that fade out about a cutoff of 510 eV and end at 561, the one k-point (¼, ¼, ¼) and 0.01 eV of Gaussian smearing. A learned potential proposed each route, and r²SCAN and HSE06 each relaxed its ends and its elastic band, unless a member's note says otherwise. The other hybrids are single points on HSE06's path, and the other functionals on r²SCAN's. Each member has its own lowest route, so the partner atoms can differ, as well as what the series changes. A route has a start and an end. Each is this route's own local minimum, with the reactants or the products side by side, and their lowest form can lie well under it. Against 10 measured activation energies of H₂'s reaction with dangling bonds and of the H's loss, with zero-point terms, HSE06 was 0.35 eV off on average (16% of their size). That missed our marks, but beat predicting no change between like cases. The others' mean misses were: HISS 0.36 eV (17%), r²SCAN 0.39 eV (18%). At the Si and Ge of a channel, its barriers counted from H₂ in the gas were on average 0.33 eV too low (21%), and its energies to free an H atom 0.48 eV too high (18%). Some of the measured barriers count from H₂ dissolved in the oxide, which could move that first error by 0.1 eV (6%) either way. Those are all in Si, SiGe, SiC or SiO₂, and no other material's, passivant's or step's energy was checked. For HfO₂ on Ge(001), the HSE06 barrier for holes from Ge into amorphous HfO₂, as a mean over its interfaces, is 0.86 eV (32%) under the median of 6 laboratories' measurements, which span 0.6 eV. For HfO₂ on Ge(001), the HSE06 barrier for electrons from Ge into amorphous HfO₂, as a mean over its interfaces, is 1.05 eV (53%) over the median of 3 laboratories' measurements. "}], "members": [{"member": "no added charge", "note": "It breaks Ge2–Ge10 and Ge5–H216. It forms Ge2–H216 and Ge10–H216.", "HSE06": 1.33, "HISS": 1.52, "r²SCAN": 1.26, "RPBE": 1.09}, {"member": "+1", "note": "It breaks Ge2–Ge10 and Ge5–H216. It forms Ge2–H216 and Ge10–H216. In r²SCAN the program warned that an end may lie above its minimum, which would make the barrier from it too low. In r²SCAN the path dips at least 0.08 eV under its end on that side of the top, so the barrier from that dip is higher. The hybrids' values are single points on r²SCAN's path. In HSE06, HISS and r²SCAN throughout the step a carrier stays in the stack's own bands, or on atoms further from the site, so the reacting atoms have another charge than the cell's, and the energies have no correction.", "HSE06": 1.33, "HISS": 1.52, "r²SCAN": 1.26}], "agreement": {"margin": 0.05, "all methods": {"on_each_member's_sign": {"agree": 2, "disagree": 0}, "on_each_pair's_order": {"agree": 0, "disagree": 0, "too_close_to_tell": 1}}, "HISS against HSE06": {"on_each_member's_sign": {"agree": 2, "disagree": 0}, "on_each_pair's_order": {"agree": 0, "disagree": 0, "too_close_to_tell": 1}, "mean_difference": 0.19, "mean_absolute_difference_as_percent_of_the_mean_size": 14.3, "mean_absolute_difference_in_changes_between_members_as_percent_of_their_mean_size": null}, "r²SCAN against HSE06": {"on_each_member's_sign": {"agree": 2, "disagree": 0}, "on_each_pair's_order": {"agree": 0, "disagree": 0, "too_close_to_tell": 1}, "mean_difference": -0.07, "mean_absolute_difference_as_percent_of_the_mean_size": 5.3, "mean_absolute_difference_in_changes_between_members_as_percent_of_their_mean_size": null}}}]}